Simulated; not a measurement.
{"formula": "Pd4Au3Zn", "space_group": "I4/mmm", "property": "electric field gradients and quadrupole couplings", "method": {"name": "r²SCAN", "program": "our DFT code", "known_error": "These runs use's own PAW data, which differ from the ground state's."}, "notes": ["The gradients are for atoms at rest. Vzz is the tensor's principal value of largest size. A coupling is the size of eQVzz/h, for the isotope's tabulated quadrupole moment Q (Stone, IAEA, INDC(NDS)-0833, 2021). A site's number counts its element's sites in the structure's order.", "Spin–orbit coupling is left out, which can move the gradients at and beside Au. In our tests it moved some heavy elements' by next to nothing, and Bi's in Bi₂Se₃ by over half."], "caution": "Some of these results are doubtful; see the notes after them.", "values": {"sites": {"Pd": {"Vzz_1e21_V_per_m2": -2.06, "asymmetry": 0.17, "isotope": "105Pd", "quadrupole_coupling_size_MHz": 32.8, "highest_NQR_line_MHz": 9.8}, "Au1": {"Vzz_1e21_V_per_m2": -5.58, "asymmetry": 0.0, "Vzz_axis": "along c", "isotope": "197Au", "quadrupole_coupling_size_MHz": 73.7, "highest_NQR_line_MHz": 36.9}, "Au2": {"Vzz_1e21_V_per_m2": -0.46, "asymmetry": 0.0, "Vzz_axis": "along c", "isotope": "197Au", "quadrupole_coupling_size_MHz": 6.03, "highest_NQR_line_MHz": 3.01}, "Zn": {"Vzz_1e21_V_per_m2": -0.66, "asymmetry": 0.0, "isotope": "67Zn", "quadrupole_coupling_size_MHz": 1.95, "highest_NQR_line_MHz": 0.585}}}, "structure": {"cell": {"a": 4.096, "c": 14.978}, "sites": [["Pd", "8g", 0, 0.5, 0.1198], ["Au", "2a", 0, 0, 0], ["Au", "4e", 0, 0, 0.2499], ["Zn", "2b", 0, 0, 0.5]], "relaxed_in": "r²SCAN", "starting_structure": "a calculated one from the Alexandria database"}, "ground_state": {"method": "r²SCAN", "program": "our DFT code", "energy_above_hull_meV_per_atom": 24, "magnetic_order": "none"}, "notes_on_the_results": {"notes": ["At Au2, a coarser mesh of k-points changes the gradient by 6%.", "By Löwdin's projections in our DFT code, Au1's d orbitals hold 9.73 electrons, and dxy + dx²−y² − (dxz + dyz)/2 − dz² is 0.00, with z along the axis of Vzz; Au2's d orbitals hold 9.74 electrons, and dxy + dx²−y² − (dxz + dyz)/2 − dz² is −0.01, with z along the axis of Vzz. These counts move charge from anions to cations, so they compare only between sites with like neighbours, and to about 0.03 electron. A positive imbalance makes Vzz more positive, but uneven p orbitals, which aren't counted, often outweigh it.", "The gradient at Pd is what is left of large parts that cancel. In our repeats of gradients over 0.3 × 10²¹ V/m² that passed our other checks, our DFT code's and VASP's sizes differed by over a quarter at 3 of 36 sites of Pd.", "The gradient at Au1 and Au2 is less sure than the known error says. Those of linear gold(I) were 11 to 38% too small, and those of square-planar gold(III) up to 1.9 mm/s off, most of all where the measured one is near zero.", "At Pd and Zn, a coarser mesh of k-points may change the gradient by up to a quarter, or by 0.04 × 10²¹ V/m² where it is small."]}, "run_times": {"this_property": ["Our DFT code, r²SCAN single point with electric field gradients (8 atoms, 3,087 k-points): 94 s on 4 vCPUs (Intel Xeon).", "Our DFT code, r²SCAN single point with electric field gradients on a coarser k-mesh as a check (8 atoms, 1,728 k-points): 79 s on 4 vCPUs (Intel Xeon).", "Our DFT code, r²SCAN single point (8 atoms, 800 k-points): 23 s on 4 vCPUs (AMD EPYC).", "Together these used 13 vCPU-minutes."]}}